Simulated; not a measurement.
{"formula": "AgPd2S3", "space_group": "P-3m1", "property": "refractive index and optical absorption", "method": {"name": "r²SCAN by independent particles, moved to HSE06's gap, without excitons, local fields, phonons or spin–orbit coupling", "program": "dft", "known_error": "In our tests on 54 crystals with direct gaps over 1.2 eV, it missed the refractive index measured below the gap by 3% on average, while Abbe numbers were about a quarter too high, and absorption near the edge was often only half the measured."}, "notes": ["The onsets share the error of HSE06's gap. In our tests on nine compounds of Pd, Pt or Ir without moments, none an oxide, fluoride or chloride, HSE06 missed the measured gap by 0.3 eV on average, either way.", "The remaining notes are on the crystal's structure and ground state.", "r²SCAN puts Cu's and Ag's filled d levels too high, so such a compound's gap is typically 0.6 to 1.1 eV too narrow, and can close."], "caution": "Some of these results are doubtful; see the notes after them.", "structure": {"cell": {"a": 7.032, "c": 5.161}, "sites": [["Ag", "2d", "1/3", "2/3", 0.3837], ["Pd", "1a", 0, 0, 0], ["Pd", "3e", 0.5, 0, 0], ["S", "6i", 0.173, 0.827, 0.7654]], "relaxed_in": "r²SCAN", "starting_structure": "a calculated one from the Alexandria database"}, "values": {"refractive_index_at_long_wavelengths": 4.77, "electronic_permittivity": 22.8, "refractive_index_at_589_nm": 3.92, "refractive_index_at_589_nm_by_polarisation": {"across c": 3.48, "along c": 4.76}, "birefringence_at_long_wavelengths": 1.422, "birefringence_at_589_nm": 1.284, "abbe_number": null, "onset_of_direct_absorption_at_1_per_μm_eV": 0.81, "onset_above_band_gap_eV": 0.27, "onset_of_direct_absorption_at_10_per_μm_eV": 0.95, "direct_absorption_at_589_nm_per_μm": 31, "efficiency_of_an_ideal_solar_cell_0.5_μm_thick_by_direct_absorption_percent": 13.7}, "ground_state": {"method": "r²SCAN", "program": "dft", "energy_above_hull_meV_per_atom": 29, "magnetic_order": "none"}, "notes_on_the_results": {"notes": ["Every transition is moved up by 0.42 eV, which makes the least direct gap 0.78 eV, as in HSE06. The band gap in HSE06 is 0.54 eV, and without phonons nothing is absorbed between the two.", "The transition across r²SCAN's least direct gap, at L, is weak: its Kane energy 2|p|²/m is 0.33 eV, as a mean over polarisations (0.49 across c and 0.00 along c). The first transition at that point whose mean Kane energy is 1 eV or more lies 0.37 eV higher.", "Some polarisation reaches 1 per μm at 0.80 eV, and at 0.94 eV all of them do, a spread of 0.14 eV. By axis, it is first reached at 0.80 eV across c and 0.94 eV along c.", "Up to 8 eV, the mean ε₂, smoothed, has peaks of 29 at 1.2 eV, 22 at 2.5 eV, 6.0 at 5.1 eV and 4.6 at 6.6 eV.", "Light of 589 nm lies above the direct gap, so the index there is the real part of a complex one, which we haven't tested and which can change fast with the wavelength. The mean index doesn't rise from 656 nm to 486, where it is 3.77 and 3.56, so it has no Abbe number.", "Sunlight (AM1.5G) offers 65.3 mA/cm² above the band gap of 0.54 eV, of which a film 500 nm thick on a mirror, with no reflection at its front, absorbs 54.2 by direct transitions. With only the radiative loss of a perfect absorber with that gap, a film's efficiency would be 13.7%. That is as uncertain as the absorption near the edge.", "The shift exceeds the gap that it corrects, so the strength of the absorption near the edge is uncertain."]}, "run_times": {"this_property": ["HSE06 single point with band energies, 2 runs (12 atoms, 72 k-points): 32 s (bands at 4 k-points) and 33 s (bands at 6 k-points) on 16 vCPUs (AMD EPYC).", "HSE06 single point (12 atoms, 72 k-points): 49 s on 16 vCPUs (AMD EPYC).", "r²SCAN single point with independent-particle optics, 2 runs (12 atoms, 175 k-points): 20 s (1 k-point for the optics, 35 empty bands) and 14 min (64 empty bands) on 4 vCPUs (AMD EPYC).", "Together these used 87 vCPU-minutes."]}}